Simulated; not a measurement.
{"formula": "Ca2IrPt3Si4", "space_group": "P-4m2", "property": "Bader charges", "method": {"name": "r²SCAN, with Bader's analysis of the density", "program": "our DFT code", "known_error": "In our tests on over 100 crystals, our DFT code's and VASP's mean charges of an element differed by 0.01 e in the median, and by about 0.3 e at most, in perchlorates, where our DFT code's match a calculation with all the electrons."}, "notes": ["Sites are numbered by element in the order of the structure's list, and are given only where an element's atoms differ by 0.05 e or more.", "A Bader charge is not an oxidation state: in a salt it's usually smaller, and in an alloy it also counts how the atoms share the space.", "Our own script averages the atoms' charges, and gives any maximum of the density on a bond between two like atoms of a non-metal or metalloid to those atoms.", "Electrons between the atoms, as in an electride, count as an atom's unless the density has a maximum there.", "The values leave out spin–orbit coupling."], "values": {"mean_charges_e": {"Ca": 1.42, "Ir": -1.29, "Pt": -1.82, "Si": 0.98}, "charges_of_unlike_sites_e": {"Pt1": -1.27, "Pt2": -2.09, "Si1": 1.03, "Si2": 1.02, "Si3": 0.93}, "mean_basin_volumes_Å3": {"Ca": 12.6, "Ir": 22.6, "Pt": 24.8, "Si": 12.0}}, "structure": {"cell": {"a": 4.093, "c": 10.166}, "sites": [["Ca", "2g", 0, 0.5, 0.2534], ["Ir", "1a", 0, 0, 0], ["Pt", "1b", 0.5, 0.5, 0], ["Pt", "2g", 0, 0.5, 0.6298], ["Si", "1c", 0.5, 0.5, 0.5], ["Si", "1d", 0, 0, 0.5], ["Si", "2g", 0, 0.5, 0.8677]], "relaxed_in": "r²SCAN", "starting_structure": "a calculated one from the Alexandria database"}, "ground_state": {"method": "r²SCAN", "program": "our DFT code", "energy_above_hull_meV_per_atom": 0, "magnetic_order": "none"}, "run_times": {"this_property": ["Our DFT code, r²SCAN single point with Bader charges (10 atoms, 576 k-points): 53 s on 4 vCPUs (AMD EPYC)."]}}